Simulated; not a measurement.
{"formula": "Ca2CoNbO6", "space_group": "P2_1/c", "property": "lattice thermal conductivity", "of": {"temperature_K": 600}, "method": {"name": "the phonons' Boltzmann equation with three-phonon, four-phonon and isotope scattering, and wave-like tunnelling between branches, on forces from r²SCAN+U", "program": "The DFT code, phono3py 4.13 and FourPhonon 1.3, with our own scripts for the force constants", "known_error": "In our test of r²SCAN near 300 K on 44 crystals that are bonded in three dimensions, it lay typically 13% above single crystals' measured values and 50% above polycrystals', and one in ten was off by a factor of 2."}, "notes": ["The crystal is taken as perfectly ordered, and any mixing of its elements on one kind of site, as in a solid solution, would usually lower the conductivity, and greatly if their masses differ widely.", "The conductivity is a mean over directions, for the perfect lattice as it is at 0 K, whether or not that survives to this temperature.", "The force constants were fitted to the forces in 70 randomly displaced supercells, with Born charges found by perturbation theory with r²SCAN+U.", "The strongest bonds set the cubic forces' share, which says little of a loosely held atom.", "The carriers' medians are weighted by the heat that each mode carries, and that of the free path needn't be the product of the other two. These medians follow whichever modes still carry the heat, so more scattering can raise them.", "Branches are counted from the lowest at each wavevector.", "The phonons' mesh has 315 wavevectors, and a listed mode's share of the heat is that of all its equivalent wavevectors together. The modes nearest Γ also stand for the longer waves that the mesh misses, so their shares, and those of the lowest frequencies, depend on the mesh.", "Tunnelling between branches is in the conductivity, and is left out of the shares of the heat and of the medians.", "An element's sites are numbered in the order in which the structure lists them.", "Wavevectors q are in the reciprocal axes of the conventional cell.", "The remaining notes are on the crystal's structure and ground state.", "In a compound of low-spin Fe, Co or Ni without moments, the gap in r²SCAN+U can be too wide as well as too narrow."], "structure": {"cell": {"a": 5.351, "b": 5.419, "c": 9.276, "beta": 124.98}, "sites": [["Ca", "4e", 0.2398, 0.0404, 0.7484], ["Co", "2a", 0, 0, 0], ["Nb", "2d", 0.5, 0, 0.5], ["O", "4e", 0.1682, 0.2147, 0.4623], ["O", "4e", 0.2465, 0.7079, 0.461], ["O", "4e", 0.3198, 0.0164, 0.2459]], "relaxed_in": "r²SCAN+U (U = 2.3 eV on Co)", "starting_structure": "a calculated one from the Alexandria database"}, "values": {"conductivity_W_per_m_K": 4.2, "conductivity_by_axis_W_per_m_K": {"a": 4.2, "b": 4.0, "c": 4.2}, "principal_conductivities_W_per_m_K": [4.0, 4.1, 4.4], "isotopically_pure_conductivity_W_per_m_K": 4.2, "conductivity_in_100_nm_grains_W_per_m_K": 3.4, "conductivity_by_axis_within_one_100_nm_grain_W_per_m_K": {"a": 3.5, "b": 3.3, "c": 3.4}, "frequency_below_which_heat_is_carried_in_100_nm_grains_cm-1": {"50%": 98, "90%": 345}, "percent_of_heat_by_the_lowest_three_branches_in_100_nm_grains": 64, "lattice_thermal_diffusivity_mm2_per_s": 1.2, "isochoric_heat_capacity_MJ_per_m3_K": 3.48, "heat_carriers": {"median_free_path_nm": 23, "median_speed_km_per_s": 4.0, "median_lifetime_ps": 4.5, "percent_of_heat_capacity_that_carries_half_the_heat": 0.4}, "frequency_below_which_heat_is_carried_cm-1": {"50%": 81, "90%": 297}, "percent_of_heat_by_frequency_cm-1": {"0 to 50": 19, "50 to 100": 44, "100 to 150": 14, "150 to 200": 5, "200 to 250": 5, "250 to 300": 3, "300 to 350": 2, "350 to 400": 2, "400 to 450": 2, "over 450": 4}, "percent_of_heat_by_branch": {"1": 24, "2": 22, "3": 25, "4": 1, "5": 4, "6": 1, "7 to 60": 22}, "modes_that_carry_the_most_heat": [{"branch": 3, "at": "q = (1/9, 0, 0)", "equivalent_wavevectors": 2, "frequency_cm-1": 68, "speed_km_per_s": 7.8, "lifetime_ps": 11, "percent_of_heat": 4.2}, {"branch": 3, "at": "q = (0, 1/7, 0)", "equivalent_wavevectors": 2, "frequency_cm-1": 68, "speed_km_per_s": 7.4, "lifetime_ps": 8.3, "percent_of_heat": 3.3}, {"branch": 3, "at": "q = (1/9, 0, −1/5)", "equivalent_wavevectors": 2, "frequency_cm-1": 64, "speed_km_per_s": 7.7, "lifetime_ps": 9.2, "percent_of_heat": 3.3}, {"branch": 3, "at": "q = (0, 1/7, 1/5)", "equivalent_wavevectors": 4, "frequency_cm-1": 100, "speed_km_per_s": 7.7, "lifetime_ps": 4.7, "percent_of_heat": 3.1}, {"branch": 3, "at": "q = (0, 0, 1/5)", "equivalent_wavevectors": 2, "frequency_cm-1": 74, "speed_km_per_s": 8.1, "lifetime_ps": 7.0, "percent_of_heat": 2.9}, {"branch": 3, "at": "q = (1/9, 1/7, −1/5)", "equivalent_wavevectors": 4, "frequency_cm-1": 97, "speed_km_per_s": 7.5, "lifetime_ps": 4.5, "percent_of_heat": 2.9}, {"branch": 3, "at": "q = (1/9, 1/7, 0)", "equivalent_wavevectors": 4, "frequency_cm-1": 98, "speed_km_per_s": 7.3, "lifetime_ps": 4.5, "percent_of_heat": 2.7}, {"branch": 1, "at": "q = (0, 0, 1/5)", "equivalent_wavevectors": 2, "frequency_cm-1": 38, "speed_km_per_s": 4.2, "lifetime_ps": 18, "percent_of_heat": 2.1}], "heat_capacity_weighted_anharmonic_linewidth_percent_of_frequency": 3.9, "cubic_forces_at_classical_thermal_displacements_percent_of_harmonic": 20, "four_phonon_percent_of_heat_carrying_phonons_scattering": 12, "tunnelling_percent_of_conductivity": 20}, "ground_state": {"method": "r²SCAN+U", "program": "dft", "energy_above_hull_meV_per_atom": 20, "magnetic_order": "none"}, "notes_on_the_results": {"notes": ["The direction of the lowest principal value lies along b.", "The conductivity would be 11% higher without four-phonon scattering, and unchanged in the relaxation-time approximation.", "Our own correction for the longest sound waves, which phono3py's mesh samples poorly, gives 15% of the conductivity.", "The grains' walls are taken to scatter every phonon. The conductivity in grains includes 0.85 W/(m K) of tunnelling, which was calculated again with the walls' scattering added to the modes' widths. The values by axis within one grain include tunnelling.", "Tunnelling isn't calculated again for the mean values without four-phonon scattering and with one isotope of each element, but is held at 0.85 W/(m K).", "By the fitted force constants, the lowest optical mode at Γ is 121 cm⁻¹, moving the atoms mostly along a, with 43% of its kinetic energy on Nb, 34% on Ca and 16% on O; and the lowest mode of the waves that double the cell, at q = (0, 0, 1/2), is 87 cm⁻¹, moving the atoms mostly along a, with 34% of its kinetic energy on Nb, 27% on Ca, 25% on O (10% on O1) and 14% on Co. A mode can be low because its atoms are heavy, so these shares needn't show which atom is held most loosely.", "A separate calculation of its harmonic spectrum, by frozen waves, found no imaginary mode at its own wavevectors."]}, "run_times": {"this_property": ["Drawing of randomly displaced supercells: 2 s on 4 vCPUs (Intel Xeon).", "r²SCAN+U single point, 70 runs: from 7 s (80 atoms, 4 k-points) to 38 s (100 atoms, 6 k-points) on 16 vCPUs, summing to 25 min.", "r²SCAN+U single point, 4 runs (60 atoms, 6 k-points): 26 to 30 s each on 4 vCPUs (Intel Xeon), summing to 1.8 min.", "r²SCAN+U DFPT permittivity and Born charges with their ground state (20 atoms, 72 k-points, further k-points of its own for the field's response): 49 s on 16 vCPUs (Intel Xeon).", "phono3py and FourPhonon, phonon Boltzmann transport with three-phonon scattering and randomly sampled four-phonon processes, after a fit of force constants to given forces (20 atoms, 315 three-phonon q-points): 4.8 min on 16 vCPUs (AMD EPYC).", "Together these used 8.4 vCPU-hours."]}}